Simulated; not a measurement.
{"formula": "OsTe2", "space_group": "Pa-3", "property": "the gap in a hybrid whose exact exchange follows the crystal's screening at every distance", "method": {"name": "a range-separated dielectric-dependent hybrid, starting from the crystal as relaxed in HSE06", "program": "dft", "run_in": "DD-RSH-CAM", "by_quantity": ["band gap: DD-RSH-CAM; without spin–orbit coupling, which may invert its bands"], "in_general": "DD-RSH-CAM (Chen et al., 2018, Phys. Rev. Materials 2, 073803) has full exact exchange at short range, and at long range a share 1/ε∞, by r²SCAN. Elements beyond Ni bring spin–orbit coupling, except beside some lanthanides. Zero-point motion is omitted. On 37 semiconductors without O or Cu, at measured cells, its mean error was 0.16 eV, and plain HSE06's 0.22. Many oxides' gaps are 0.5 to 1 eV too wide. The DFT code gives the permittivity, the screening and the levels. Our own scripts fit the range, and find the band edges, taking levels between the k-mesh's points from a like hybrid of shorter range.", "caveats": ["Where a band edge is made of d levels whose shell isn't full, DD-RSH-CAM's gap can be far too wide: by 1 to 3 eV in the monoxides from MnO to NiO (Liu et al., 2020, J. Phys.: Condens. Matter 32, 015502). In our tests it is 0.7 eV too wide in TiO₂, whose shell is empty, and in LiCoO₂, whose cobalt has no moment, it is 6.5 eV where HSE06 gives 4.2."]}, "notes": ["The share at long range is the inverse of the electronic permittivity, which by perturbation theory in r²SCAN is 16.3.", "Where a band edge is made of d levels whose shell isn't full, DD-RSH-CAM's gap can be far too wide: by 1 to 3 eV in the monoxides from MnO to NiO (Liu et al., 2020, J. Phys.: Condens. Matter 32, 015502). In our tests it is 0.7 eV too wide in TiO₂, whose shell is empty, and in LiCoO₂, whose cobalt has no moment, it is 6.5 eV where HSE06 gives 4.2."], "values": {"band_gap_by_DD-RSH-CAM_in_eV": null, "excess_of_the_least_direct_gap_over_the_band_gap_by_DD-RSH-CAM_in_eV": null, "electronic_permittivity_by_r²SCAN": 16.34, "inverse_range_of_the_screening_in_Å⁻¹": 1.37}, "structure": {"cell": {"a": 6.398}, "sites": [["Os", "4a", 0, 0, 0], ["Te", "8c", 0.374, 0.374, 0.374]], "relaxed_in": "HSE06", "starting_structure": "a measured one from the Crystallography Open Database"}, "notes_on_the_results": {"notes": ["The DFT code calculated the crystal as relaxed in HSE06, with no atom moved, and made its orbitals self-consistent in the dielectric-dependent hybrid DD-RSH-CAM. Here its share of exact exchange falls from 100% at short range to 6.1% at long range, and the rest is PBE's. The share is half way down when two electrons are 0.35 Å apart.", "The inverse range, μ = 1.37 Å⁻¹, is fitted to the screening, as calculated at 1044 wavevectors in the random-phase approximation on r²SCAN's bands.", "Band gap in DD-RSH-CAM, without spin–orbit coupling: 0.52 eV, indirect, from a point near k = (0.33, 0, 0) to Γ. The least direct gap is 0.64 eV, at Γ. Here k is in the reciprocal axes of the conventional cell.", "The gap with the coupling isn't given. The coupling leaves r²SCAN with little or no gap, so this calculation can't rule out that it inverts the bands, which this hybrid would misjudge.", "r²SCAN's own gap on this structure, without the coupling, is 0.11 eV."]}, "run_times": {"this_calculation": ["r²SCAN single point, 2 runs (12 atoms): 5 s (32 k-points) and 8 s (128 k-points) on 4 vCPUs (AMD EPYC).", "r²SCAN single point with band energies (12 atoms, 5×5×5 k-mesh, bands at 36 k-points): 17 s on 4 vCPUs (AMD EPYC).", "r²SCAN DFPT permittivity and Born charges with their ground state (12 atoms, 128 k-points, 686-point k-mesh for the density and further k-points of its own for the field's response): 41 s on 16 vCPUs (AMD EPYC).", "RPA@r²SCAN dielectric matrix at one q-point with its ground state (12 atoms, 4 k-points, 1,092 empty bands, 150 eV screening cutoff): 18 s on 16 vCPUs (AMD EPYC).", "DD-RSH-CAM single point, 2 runs (12 atoms, 54 k-points): 29 to 43 s each on 16 vCPUs (AMD EPYC).", "DD-RSH-CAM's screened stand-in single point with band energies, 2 runs (12 atoms, 54 k-points): 45 s (bands at 2 k-points) and 62 s (bands at 1 k-point) on 16 vCPUs (AMD EPYC).", "r²SCAN+SOC single point with band energies (12 atoms, 54 k-points, with a search for the band edges over many further k-points): 16 s on 16 vCPUs (Intel Xeon).", "Together these used 70 vCPU-minutes."]}}